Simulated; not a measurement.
{"formula": "CoZrF6", "space_group": "R-3", "property": "altermagnetism and spin splitting", "method": {"name": "r²SCAN+U (U = 2.3 eV on Co)", "program": "dft", "known_error": "Its classing of a given order agreed with a second analysis for all 137 antiferromagnets in our tests, so it is as sure as the calculated order and structure."}, "notes": ["The remaining notes are on the crystal's structure and ground state.", "In our tests on five chlorides and bromides, the gap in r²SCAN with a U was up to 1.5 eV too narrow. We have tested no fluoride, whose gap may be several eV too narrow.", "r²SCAN+U can choose the wrong magnetic order, or give one to a crystal that really has none."], "caution": "The crystal's structure or ground state is in some doubt; see the notes after the results.", "values": {"is_altermagnet": false, "largest_spin_moment_within_a_sphere_μB": 2.66}, "structure": {"cell": {"a": 5.483, "c": 13.909}, "sites": [["Co", "3a", 0, 0, 0], ["Zr", "3b", 0, 0, 0.5], ["F", "18f", -0.0773, 0.2589, 0.9169]], "relaxed_in": "r²SCAN+U (U = 2.3 eV on Co)", "starting_structure": "a calculated one from the Open Quantum Materials Database"}, "ground_state": {"method": "r²SCAN+U", "program": "dft", "energy_above_hull_meV_per_atom": 21, "magnetic_order": "antiferromagnetic"}, "notes_on_the_results": {"notes": ["In the calculated order, spins are opposed in 2/3 of the Co–Co pairs at 5.48 Å and in 1/3 at 5.61 Å. The real crystal's pattern can be another.", "It isn't an altermagnet, since a translation takes one spin's atoms to the other's, which makes the two spins' bands the same at every k-point. None of the orders that were searched is one.", "The remaining notes are on the crystal's structure and ground state.", "The crystal's relaxation moved far from the starting structure."]}}